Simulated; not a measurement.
{"formula": "LaNi2Sb2", "space_group": "C2/m", "property": "Bader charges", "method": {"name": "r²SCAN, with Bader's analysis of the density", "program": "our DFT code", "known_error": "In our tests on over 100 crystals, our DFT code's and VASP's mean charges of an element differed by 0.01 e in the median, and by about 0.3 e at most, in perchlorates, where our DFT code's match a calculation with all the electrons."}, "notes": ["A Bader charge is not an oxidation state: in a salt it's usually smaller, and in an alloy it also counts how the atoms share the space.", "Our own script averages the atoms' charges, and gives any maximum of the density on a bond between two like atoms of a non-metal or metalloid to those atoms.", "Electrons between the atoms, as in an electride, count as an atom's unless the density has a maximum there.", "The values leave out spin–orbit coupling."], "caution": "The crystal's structure or ground state is in some doubt; see the notes after the results.", "values": {"mean_charges_e": {"La": 1.53, "Ni": -0.35, "Sb": -0.42}, "mean_basin_volumes_Å3": {"La": 22.8, "Ni": 14.9, "Sb": 25.2}}, "structure": {"cell": {"a": 6.208, "b": 6.331, "c": 5.982, "beta": 118.88}, "sites": [["La", "2a", 0, 0, 0], ["Ni", "4h", 0, 0.2092, 0.5], ["Sb", "4i", 0.3888, 0, 0.7162]], "relaxed_in": "r²SCAN", "starting_structure": "a calculated one from the Alexandria database"}, "ground_state": {"method": "r²SCAN", "program": "our DFT code", "energy_above_hull_meV_per_atom": 31, "magnetic_order": "none"}, "notes_on_the_results": {"notes": ["The remaining notes are on the crystal's structure and ground state.", "The crystal lies 31 meV per atom above another structure of this formula, one built by analogy with a form of PrNi₂Sb₂, in space group P4/nmm."]}, "run_times": {"this_property": ["Our DFT code, r²SCAN single point with Bader charges (5 atoms, 896 k-points): 49 s on 4 vCPUs (Intel Xeon)."]}}